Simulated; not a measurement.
{"formula": "Sc5ZrIn4", "space_group": "P4/mmm", "property": "optical response and colour of a metal", "method": {"name": "r²SCAN", "program": "dft", "known_error": "In our tests on 21 metals, its reflectance near 633 nm missed the measured one by 4 percentage points in the median, but by 19 to 28 in copper, TiN and AuAl₂, and in an earlier test by 38 in VN."}, "notes": ["The spectrum is that of independent particles, without local fields or spin–orbit coupling. The free electrons' damping isn't calculated, but taken as 0.1 eV. The transitions between bands are smeared by 0.1 eV, and their lifetimes, which would smooth peaks and dips, are left out.", "A reflectance is a flat surface's at normal incidence, and the colour is that of its mirror reflection in daylight. They and ε are means over polarisations. The film is free-standing and has that mean ε, and the sunlight is AM1.5G. The sphere is far smaller than the wavelength, and a value for a range is a mean over photon energy. The dip is the lowest clear local minimum from 390 to 750 nm, and its place is only rough.", "These are the figures of the magnetic order that is given, and can change much with that order. The plasma energy and colour can be far off if the moments are false.", "The lowest plasmon is taken as the first energy at which ε₁ rises through zero with an ε₂ under 2, or under 5 if that zero is sharp. The strongest peak of energy loss can lie far higher. Over 8 eV ε₁ often grazes zero, so the plasmon can be many eV wide, and another zero could have counted. Its energy hasn't been tested against measurement.", "The remaining notes are on the crystal's structure and ground state.", "r²SCAN can give a metal moments that are too large, or that the real one lacks, and can choose the wrong order."], "caution": "The crystal's structure or ground state is in some doubt; see the notes after the results.", "structure": {"cell": {"a": 3.195, "c": 22.164}, "sites": [["Sc", "1a", 0, 0, 0], ["Sc", "2g", 0, 0, 0.1986], ["Sc", "2g", 0, 0, 0.3965], ["Zr", "1d", 0.5, 0.5, 0.5], ["In", "2h", 0.5, 0.5, 0.0988], ["In", "2h", 0.5, 0.5, 0.2955]], "relaxed_in": "r²SCAN", "starting_structure": "a calculated one from the Alexandria database"}, "values": {"unscreened_plasma_energy_of_free_electrons_eV": 3.23, "least_unscreened_plasma_energy_over_polarisations_eV": 1.66, "polarisation_of_plasmon_and_onset": "across c", "lowest_plasmon_eV": 13.27, "interband_onset_eV": null, "reflectance_percent": {"450 nm": 50, "550 nm": 48, "633 nm": 47, "650 nm": 47}, "permittivity_at_633_nm": {"ε1": 3.2, "ε2": 16}, "dip_in_reflectance": {"wavelength_nm": 650, "reflectance_percent": 47}, "interband_ε2": {"0.5 eV": 56, "0.75 eV": 40, "1 eV": 28, "1.25 eV": 21, "1.5 eV": 18, "2 eV": 16, "3 eV": 14, "5 eV": 9.3}, "colour_CIELAB": {"L*": 75, "a*": 1, "b*": -2, "C*": 2}, "sunlight_absorbed_by_an_opaque_piece_percent": 45, "daylight_through_a_10_nm_film_percent": 27, "width_of_hyperbolic_range_eV": 0.0, "absorption_of_a_small_sphere_in_water_um2_per_um3": {"400 to 700 nm": 15, "700 to 1350 nm": 7.0}, "mean_interband_ε2_from_800_to_2500_nm": 31}, "ground_state": {"method": "r²SCAN", "program": "dft", "energy_above_hull_meV_per_atom": 49, "magnetic_order": "ferrimagnetic", "kind_of_order_is_decided_in_this_method": false}, "notes_on_the_results": {"notes": ["The free electrons' plasma energy is 3.23 eV (3.8 across c and 1.7 along c). The plasmon is given for light polarised across c, where the crystal conducts best. That polarisation's ε₁ first rises through zero at 1.54 eV, but with an ε₂ of 17 that is too damped to count as a plasmon. The lowest zero that is sharp, or has little loss, is the plasmon at 13.27 eV.", "For light polarised across c, the ε₂ of the transitions between bands is already over 1 at 0.3 eV, the lowest energy that is looked at, so no onset is given. A clear window, in which it stays under 1 just above the plasmon, is looked for only where the plasmon lies under 5 eV.", "At 633 nm, depending on the polarisation, it reflects 46% across c and 51% along c, a contrast of 5 points.", "The absorption of a small sphere of it in water has no strong, clear peak between 0.5 and 5 eV, but rises to 54 μm² per μm³ by 5 eV. The sphere's plasmon needs ε₁ near −3.5 and a small ε₂.", "From 4.22 eV to 4.75 eV, ε₁ is negative for one polarisation and positive for another, and that is the widest of several such stretches. But to count as hyperbolic it has to be larger in size than ε₂ in both, and no such range is 0.05 eV wide. Within that stretch it comes nearest at 4.56 eV, where ε is −3.6 + 12i across c and 0.55 + 9.3i along c.", "The remaining notes are on the crystal's structure and ground state.", "The magnetic order is undecided, since the lowest states are too close to rank with confidence."]}, "run_times": {"this_property": ["r²SCAN single point with independent-particle optics (10 atoms, 484 k-points, 242-point k-mesh for the optics, 155 bands, k·p interpolation between the k-points, spin-polarised): 74 s on 16 vCPUs (AMD EPYC)."]}}